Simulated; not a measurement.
{"formula": "AgCuF5", "space_group": "P-1", "property": "band gap", "method": {"name": "HSE06, without phonons or spin–orbit coupling", "program": "dft", "known_error": "In our tests on 44 magnetic insulators of 3d metals, HSE06 missed the measured gap, mostly an edge of absorption, by 0.7 eV on average, and was usually too wide."}, "notes": ["Whether the gap is direct is judged in the zone of the magnetic cell, which is twice as large as the crystal's primitive cell and folds its bands.", "The remaining notes are on the crystal's structure and ground state.", "r²SCAN can choose the wrong magnetic order, or give one to a crystal that really has none."], "values": {"band_gap_eV": 2.05, "gap_type": "indirect", "least_direct_gap_eV": 2.15}, "structure": {"cell": {"a": 3.766, "b": 5.315, "c": 5.154, "alpha": 93.9, "beta": 108.16, "gamma": 106.84}, "sites": [["Ag", "1a", 0, 0, 0], ["Cu", "1g", 0, 0.5, 0.5], ["F", "1h", 0.5, 0.5, 0.5], ["F", "2i", 0.0571, 0.3182, 0.8036], ["F", "2i", 0.2409, 0.8298, 0.7485]], "relaxed_in": "r²SCAN", "starting_structure": "a calculated one, made by putting other elements into a structure from the Materials Project or the Crystallography Open Database and relaxing it with the learned potential PET-OMat"}, "ground_state": {"method": "r²SCAN", "program": "dft", "energy_above_hull_meV_per_atom": 0, "band_gap_eV": 0.67, "magnetic_order": "antiferromagnetic"}, "run_times": {"this_property": ["HSE06 single point with band energies (14 atoms, 48 k-points, bands at 7 k-points, spin-polarised): 37 s on 16 vCPUs (AMD EPYC)."]}}